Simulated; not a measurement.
{"formula": "SrCaAu4", "space_group": "Immm", "property": "Mössbauer parameters", "of": {"nucleus": "197Au"}, "method": {"name": "r²SCAN", "program": "dft", "known_error": "Those of linear gold(I) were 11 to 38% too small, and those of square-planar gold(III) up to 1.9 mm/s off, most of all where the measured one is near zero."}, "notes": ["Spin–orbit coupling is left out, which can move the gradients at and beside Au. In our tests it moved some heavy elements' by next to nothing, and Bi's in Bi₂Se₃ by over half.", "The line was fitted to shifts from −1.47 to +2.45 mm/s, so one outside that range may be further off."], "structure": {"cell": {"a": 4.587, "b": 7.494, "c": 8.386}, "sites": [["Sr", "2a", 0, 0, 0], ["Ca", "2d", 0.5, 0, 0.5], ["Au", "8l", 0, 0.2265, 0.3369]], "relaxed_in": "r²SCAN", "starting_structure": "a calculated one from the Alexandria database"}, "values": {"sites": {"Au": {"isomer_shift_mm_per_s": null, "quadrupole_splitting_mm_per_s": 2.52, "Vzz_1e21_V_per_m2": 23.4, "asymmetry": 0.27, "Vzz_axis": "at 82° to its shortest bond (to Au)"}}}, "ground_state": {"method": "r²SCAN", "program": "dft", "energy_above_hull_meV_per_atom": 15, "magnetic_order": "none"}, "notes_on_the_results": {"notes": ["The parameters are for atoms at rest. Velocities are for the γ ray of 77.3 keV. The splitting has the sign of eQVzz, for the ground level's tabulated quadrupole moment Q of +547 mb (Stone, IAEA, INDC(NDS)-0833, 2021).", "At Au the isomer shift comes out as +4.76 mm/s.", "By Löwdin's projections in the DFT code, Au's d orbitals hold 9.75 electrons, and dxy + dx²−y² − (dxz + dyz)/2 − dz² is −0.03, with z along the axis of Vzz. These counts move charge from anions to cations, so they compare only between sites with like neighbours, and to about 0.03 electron. A positive imbalance makes Vzz more positive, but uneven p orbitals, which aren't counted, often outweigh it.", "The isomer shift is against a source in Pt, from the density at the nucleus by a straight line that is fitted to the measured shifts of 12 sites. It misses those by nearly a fifth of their range, so the shift isn't given as a value.", "The remaining notes are on the crystal's structure and ground state.", "Another structure of this formula, one built by analogy with a form of BaCaAu₄, in space group P6/mmm, lies 10 meV per atom below the crystal."]}, "run_times": {"this_property": ["r²SCAN single point with electric field gradients (6 atoms, 2,880 k-points): 2.1 min on 4 vCPUs (Intel Xeon).", "r²SCAN single point with electric field gradients on a coarser k-mesh as a check (6 atoms, 1,440 k-points): 45 s on 4 vCPUs (Intel Xeon).", "r²SCAN single point (6 atoms, 648 k-points): 24 s on 4 vCPUs (AMD EPYC).", "Together these used 13 vCPU-minutes."]}}